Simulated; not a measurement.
{"formula": "La2Ag3Ga", "space_group": "Pmm2", "property": "relaxed structure and formation energy", "method": {"name": "r²SCAN", "program": "dft", "known_error": "On alloys and other crystals with few anions or none in our tests, it missed measured formation enthalpies by 0.05 eV per atom and volumes by 1.5% on average. Its competing phases and elements may have used one too. Put on one zero, their energies agreed within 0.13 meV per atom in nine of ten, but about one magnetic run in fifty ended in another state."}, "notes": ["A learned potential took the relaxation's first steps, and DFT finished it. No distortion of lower symmetry was looked for, except any that an order of spins or orbitals brings, so the crystal may be unstable against one.", "The hull is built from a list of measured and predicted phases of these elements, in the same method. Most of those were relaxed by a learned potential and then loosely by DFT, which in a few left the potential's cell as it was.", "In our tests the cohesive energies of 22 transition metals missed by 0.4 eV per atom on average, and a compound carries its elements' errors in proportion.", "The states at the Fermi level are averaged over about 0.1 eV.", "A label such as La1 counts that element's sites, in the structure's order.", "The formation energy is relative to double hcp La, fcc Ag and α-Ga.", "Our list of phases has no other structure of this formula, so none was compared."], "structure": {"cell": {"a": 3.733, "b": 4.691, "c": 8.334}, "sites": [["La", "1a", 0, 0, 0], ["La", "1b", 0, 0.5, 0.4938], ["Ag", "1c", 0.5, 0, 0.3229], ["Ag", "1c", 0.5, 0, 0.659], ["Ag", "1d", 0.5, 0.5, 0.8402], ["Ga", "1d", 0.5, 0.5, 0.1669]], "relaxed_in": "r²SCAN", "before_relaxation": {"source": "a calculated one from the Alexandria database", "space_group": "Pmm2", "cell": {"a": 3.684, "b": 4.75, "c": 8.395}, "sites": [["La", "1a", 0, 0, 0], ["La", "1b", 0, 0.5, 0.4948], ["Ag", "1c", 0.5, 0, 0.3227], ["Ag", "1c", 0.5, 0, 0.66], ["Ag", "1d", 0.5, 0.5, 0.841], ["Ga", "1d", 0.5, 0.5, 0.1676]]}}, "values": {"formation_energy_eV_per_atom": -0.409, "energy_above_hull_meV_per_atom": 23, "cohesive_energy_eV_per_atom": 3.63, "band_gap_eV": 0.0, "states_at_fermi_level_per_eV_per_atom": 0.65, "unenhanced_sommerfeld_coefficient_mJ_per_K2_per_mol_of_atoms": 1.54, "density_g_per_cm3": 7.64, "volume_Å3_per_atom": 24.33, "magnetic_order": "none", "dimensions_of_bonding": 3, "is_polar": true, "nearest_neighbours_Å": {"Ag–Ga": 2.68, "Ag–Ag": 2.79, "La–Ag": 3.27}, "neighbours": {"La1": "8 Ag (2 at 3.27, 4 at 3.28 and 2 at 3.40 Å), 4 Ga at 3.30 Å and 2 La at 3.73 Å", "La2": "10 Ag (4 at 3.30, 4 at 3.32 and 2 at 3.44 Å), 2 Ga at 3.30 Å and 2 La at 3.73 Å", "Ag1": "2 Ga at 2.68 Å, 1 Ag at 2.80 Å and 6 La (2 at 3.27 and 4 at 3.32 Å)", "Ag2": "3 Ag (2 at 2.79 and 1 at 2.80 Å) and 6 La (4 at 3.30 and 2 at 3.40 Å)", "Ag3": "1 Ga at 2.72 Å, 2 Ag at 2.79 Å and 6 La (4 at 3.28 and 2 at 3.44 Å)", "Ga": "3 Ag (2 at 2.68 and 1 at 2.72 Å) and 6 La at 3.30 Å"}, "shortest_distances_of_other_pairs_Å": {"Ga–Ga": 3.73}, "lowest_mixture_of_other_formulas": [{"formula": "LaAg2", "space_group": "Imma", "share_of_atoms": 0.5, "formation_energy_eV_per_atom": -0.3, "structure_is_from": "the Materials Project"}, {"formula": "LaAgGa", "space_group": "Imm2", "share_of_atoms": 0.5, "formation_energy_eV_per_atom": -0.565, "structure_is_by_analogy": true}], "energy_above_that_mixture_meV_per_atom": 23}, "notes_on_the_results": {"notes": ["The relaxed crystal is itself among the listed phases, one from Alexandria.", "No lower state came from starting with parallel or opposed spins."]}, "run_times": {"relaxation_and_ground_state": ["The learned potential PET-MAD, first guess at the structure, which DFT may not use (6 atoms): 18 s on 4 vCPUs (AMD EPYC).", "r²SCAN single point, 12 runs: from 13 s (6 atoms, 210 k-points, light settings) to 57 s (12 atoms, 120 k-points, spin-polarised, light settings) on 4 vCPUs (AMD EPYC), summing to 5.6 min.", "r²SCAN single point, 2 runs (12 atoms, spin-polarised, light settings): 21 s (128 k-points) and 24 s (126 k-points) on 16 vCPUs.", "r²SCAN relaxation (6 atoms, 240 k-points, 4 steps): 30 s on 4 vCPUs (AMD EPYC).", "r²SCAN single point with band energies (6 atoms, 336 k-points, bands at 275 k-points): 14 s on 16 vCPUs (AMD EPYC).", "Together these used 41 vCPU-minutes."]}}